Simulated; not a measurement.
{"formula": "K3TlY2O6", "space_group": "C2/m", "property": "Bader charges", "method": {"name": "r²SCAN, with Bader's analysis of the density", "program": "our DFT code", "known_error": "In our tests on over 100 crystals, our DFT code's and VASP's mean charges of an element differed by 0.01 e in the median, and by about 0.3 e at most, in perchlorates, where our DFT code's match a calculation with all the electrons."}, "notes": ["A Bader charge is not an oxidation state: in a salt it's usually smaller, and in an alloy it also counts how the atoms share the space.", "Our own script averages the atoms' charges, and gives any maximum of the density on a bond between two like atoms of a non-metal or metalloid to those atoms.", "The values leave out spin–orbit coupling.", "The remaining notes are on the crystal's structure and ground state.", "The gap in r²SCAN is typically 20 to 30% too narrow, by our tests."], "structure": {"cell": {"a": 5.967, "b": 10.334, "c": 6.512, "beta": 107.73}, "sites": [["K", "2a", 0, 0, 0], ["K", "4g", 0, 0.3372, 0], ["Tl", "2d", 0, 0.5, 0.5], ["Y", "4h", 0, 0.1669, 0.5], ["O", "4i", 0.2237, 0, 0.6914], ["O", "8j", 0.2341, 0.3299, 0.6923]], "relaxed_in": "r²SCAN", "starting_structure": "a calculated one from the Alexandria database"}, "values": {"mean_charges_e": {"K": 0.81, "Tl": 1.44, "Y": 2.19, "O": -1.38}, "mean_basin_volumes_Å3": {"K": 18.2, "Tl": 17.0, "Y": 12.6, "O": 15.7}}, "ground_state": {"method": "r²SCAN", "program": "our DFT code", "energy_above_hull_meV_per_atom": 20, "magnetic_order": "none"}, "run_times": {"this_property": ["Our DFT code, r²SCAN single point with Bader charges (12 atoms, 192 k-points): 19 s on 4 vCPUs (Intel Xeon)."]}}